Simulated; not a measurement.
{"formula": "MoSe2", "space_group": "R3m", "property": "point defect", "of": {"defect": "interstitial H"}, "method": {"name": "HSE06 supercell at one k-point, with the atoms held where r²SCAN+rVV10 left them after a search in PBEsol, and corrected for its size", "program": "VASP 6.6.1, with our DFT code for the band gap and the permittivities, our DFT code for the step to the valence-band top, and pydefect 0.10.1 for the correction", "known_error": "This sort of defect wasn't checked systematically, but donors' levels deeper than 0.1 eV were 0.3 eV from measured ones on average, and anion vacancies' 0.5 eV. Any check of this hybrid's levels against measurement, here or in the notes, used r²SCAN's step from the supercell's highest filled level to the valence-band top. None was repeated with the hybrid's own step, which is used here. That step is calculated in our DFT code, and is taken to be the same in VASP."}, "notes": ["Charges from +1 to −1 were calculated, in a supercell of 48 atoms whose images lie 10.1 Å apart. There, at one mean-value k-point, away from Γ, VASP relaxed 14 defect structures with PBEsol, and then, with r²SCAN+rVV10, the best at each charge that the defect held. A relaxation stops, often at its first step in the second functional, once it is predicted to gain under 4 meV more in the first or 8 meV in the second, and that gain is counted. One that runs out of steps may have up to 50 meV left. The size correction (after Kumagai and Oba) uses a static permittivity of 6.9 to 16.4 by axis.", "Only its likeliest places were calculated, so a lower one may have been missed. Only the nearest neighbours are listed, so longer bonds may be left out."], "caution": "The crystal's structure or ground state is in some doubt; see the notes after the results.", "values": {"host_band_gap_eV": 1.41, "stable_charges": [1, 0], "transition_levels": [{"charges": "+1/0", "above_valence_band_eV": 1.12, "below_conduction_band_eV": 0.29}]}, "structure": {"cell": {"a": 3.308, "c": 19.602}, "sites": [["Mo", "3a", 0, 0, 0], ["Se", "3a", 0, 0, 0.2489], ["Se", "3a", 0, 0, 0.4178]], "relaxed_in": "r²SCAN+rVV10", "starting_structure": "a calculated one from the Open Quantum Materials Database"}, "ground_state": {"method": "r²SCAN+rVV10", "program": "our DFT code", "energy_above_hull_meV_per_atom": 0, "magnetic_order": "none"}, "notes_on_the_results": {"notes": ["VASP then ran HSE06 on three of the defect's structures and on the perfect cell, with the atoms held. Those are the states that were stable in r²SCAN or might become so, and the hybrid hasn't tested any other charge. The valence-band top is the perfect cell's highest level, moved by HSE06's own step from its k-point to the true top, and the gap of 1.4 eV is HSE06's by our DFT code. The step from the perfect cell's highest filled level to the valence-band top is 0.47 eV, by two HSE06 runs in our DFT code on r²SCAN+rVV10's structures: the perfect supercell at its one k-point, and the crystal's own cell on a k-mesh. Having only one k-point shifts that level, usually downwards through the exact exchange, and counting the step from it cancels that error.", "As the Fermi level rises through the gap, the defect's charge goes from +1 to 0. (+1/0) lies 1.12 eV above the valence-band top and 0.29 eV below the conduction-band bottom. No negative state was found to be stable in the gap (though the crossing (0/−1) lies only 0.23 eV inside the conduction band).", "Counting from the valence-band top, the study from r²SCAN+rVV10's energies, in the same gap, has (+1/0) at 1.00 eV.", "At a charge of +1, it has 3 Mo at 1.91 Å. At a charge of 0, with one unpaired electron and 59% of the atoms' spin on two Mo, it has 3 Mo at 1.93 to 1.95 Å.", "The remaining notes are on the crystal's structure and ground state.", "At its size, the gap in r²SCAN+rVV10 is typically 20 to 40% too narrow, by our tests, and can be under half the real one."]}, "run_times": {"this_property": ["Our DFT code, r²SCAN single point, 2 runs (3 atoms): 2 s (196 k-points) and 3 s (722 k-points) on 4 vCPUs (AMD EPYC).", "Our DFT code, r²SCAN single point with band energies, 4 runs (3 atoms): from 3 s (196 k-points, bands at 19 k-points) to 4 s (432 k-points, bands at 4 k-points) on 4 vCPUs (AMD EPYC), summing to 14 s.", "Our DFT code, HSE06 single point with band energies (3 atoms, 256 k-points, bands at 4 k-points): 20 s on 16 vCPUs (AMD EPYC).", "Our DFT code, r²SCAN DFPT Γ-point phonons, permittivity and Born charges with their ground state (3 atoms, 256 k-points, 256-point k-mesh for the density and further k-points of its own for the field's response): 13 s on 4 vCPUs (AMD EPYC).", "pydefect, finite-size charge corrections, 16 runs: 2 to 4 s each on 4 vCPUs (AMD EPYC), summing to 41 s.", "Our DFT code, HSE06 single point of the perfect supercell for the step to the valence-band top (48 atoms, 1 k-point): 12 s on 16 vCPUs (Intel Xeon).", "Our DFT code, HSE06 single point with band edges for the step to the valence-band top (3 atoms, 324 k-points): 8 s on 16 vCPUs (Intel Xeon).", "Its runs, timed or not, include those on the perfect crystal, and the semilocal search for the defect's structures."]}}